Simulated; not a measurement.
{"formula": "DyHfF7", "space_group": "P2_1", "property": "refractive index and optical absorption", "method": {"name": "r²SCAN by independent particles, moved to HSE06's gap, without excitons, local fields, phonons or spin–orbit coupling", "program": "our DFT code", "known_error": "We have no test with 4f electrons held in the core, and in our tests on 54 other crystals with direct gaps over 1.2 eV, it missed the refractive index measured below the gap by 3% on average."}, "notes": ["The 4f electrons of Dy are held in the core, so every transition from or to them is missing, and the real crystal can absorb light below these onsets.", "The onsets rest on HSE06's gap, which is too narrow in such halides, and leave out excitons, which lower a real edge and so take back part of that error. In our tests on five, that gap lay from 1.5 eV under the measured edge of absorption to 0.3 above it.", "The remaining notes are on the crystal's structure and ground state.", "Dy is calculated as trivalent, with its 4f electrons held in the core, so their moment and levels are left out. Its PAW file is pslibrary's, regenerated with an added f projector that was set by agreement with VASP.", "The gap in r²SCAN is usually too narrow, but the 4f levels that are left out, above all Pr's and Tb's, can really lie inside a wide gap, and make the real one narrower still.", "The ground state's values with spin–orbit coupling are our DFT code's without it, plus the changes that VASP finds in r²SCAN, since our DFT code can't add it with our PAW files that hold 4f electrons in the core."], "caution": "Some of these results are doubtful; see the notes after them.", "values": {"refractive_index_at_long_wavelengths": 1.47, "electronic_permittivity": 2.16, "refractive_index_at_589_nm": 1.48, "refractive_index_at_589_nm_by_polarisation": {"at 6° from a": 1.47, "along b": 1.48, "nearly perpendicular to the ab plane": 1.48}, "birefringence_at_long_wavelengths": 0.013, "birefringence_at_589_nm": 0.013, "abbe_number": 94, "onset_of_direct_absorption_at_1_per_μm_eV": 9.52, "onset_above_band_gap_eV": 0.32, "onset_of_direct_absorption_at_10_per_μm_eV": 9.65, "direct_absorption_at_589_nm_per_μm": 0, "efficiency_of_an_ideal_solar_cell_0.5_μm_thick_by_direct_absorption_percent": 0.0}, "structure": {"cell": {"a": 6.015, "b": 5.732, "c": 8.179, "beta": 102.95}, "sites": [["Dy", "2a", 0.1532, 0, 0.1872], ["Hf", "2a", 0.3149, 0.9921, 0.7258], ["F", "2a", 0.0414, 0.2968, 0.0193], ["F", "2a", 0.0673, 0.2299, 0.7089], ["F", "2a", 0.0992, 0.7212, 0.709], ["F", "2a", 0.2658, 0.998, 0.4763], ["F", "2a", 0.3619, 0.9893, 0.9754], ["F", "2a", 0.4403, 0.2526, 0.2654], ["F", "2a", 0.434, 0.7296, 0.2545]], "relaxed_in": "r²SCAN", "starting_structure": "a calculated one from the Materials Project"}, "ground_state": {"method": "r²SCAN", "program": "our DFT code", "energy_above_hull_meV_per_atom": 15, "magnetic_order_without_4f_moments": "none"}, "notes_on_the_results": {"notes": ["Every transition is moved up by 1.58 eV, which makes the least direct gap 9.21 eV, as in HSE06. That is also its band gap, to within 0.02 eV.", "The transition across r²SCAN's least direct gap, at Γ, is forbidden or nearly so: its Kane energy 2|p|²/m is under 0.01 eV. The first transition at that point whose mean Kane energy is 1 eV or more lies 1.12 eV higher.", "Direct absorption that is under 1 per μm, but can still matter in a thick piece, begins at the least direct gap of 9.21 eV.", "Some polarisation reaches 1 per μm at 9.51 eV, and at 9.73 eV all of them do, a spread of 0.23 eV. The first polarisation lies at 29° from c and the last at 40° from a, 88° apart.", "Up to 16 eV, the mean ε₂, smoothed by 0.1 eV, has peaks of 0.41 at 9.7 eV, 3.4 at 10.7 eV and 2.9 at 13.5 eV.", "Spin–orbit coupling, which is left out, narrows the least direct gap by an estimated 0.08 eV, and may move the onsets by as much."]}, "run_times": {"this_property": ["Our DFT code, HSE06 single point with band energies (18 atoms, 18 k-points, bands at 7 k-points): 3.4 min on 16 vCPUs (Intel Xeon).", "Our DFT code, r²SCAN single point with independent-particle optics (18 atoms, 60 k-points, 30-point k-mesh for the optics, 176 bands, k·p interpolation between the k-points): 2.2 min on 4 vCPUs (Intel Xeon).", "Our DFT code, r²SCAN single point with independent-particle optics (18 atoms, 60 k-points, 1 k-point for the optics, 66 empty bands): 1.7 min on 4 vCPUs (Intel Xeon).", "Together these used 69 vCPU-minutes."]}}